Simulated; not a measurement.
{"material": "Cu2ScAl", "structure_type": "Heusler", "space_group": "Fm-3m (225)", "method": "Plane-wave PAW DFT, on a perfect, fully ordered crystal. r²SCAN, PBEsol and RPBE each relaxed it at 0 K within its space group, and searched its primitive cell for a lower electronic or magnetic state. Each keeps its own lattice. The main method is r²SCAN, whose lattice and moments any further method takes, with no such search. Spin–orbit coupling is left out unless it's named. Each film or square line is a flawless single crystal at 295 K, with the bulk's bands, and with walls that are assumed to scatter every electron diffusely. Grain boundaries, liners, surface states and confinement are left out, so the narrowest widths only show that model's limit. It's solved in the relaxation-time approximation, in which each state takes the transport time of the nearest patch of the Fermi surface in the bulk's full Boltzmann solution for scattering by phonons. A mean is over 192 evenly spread orientations, as for long grains in series.", "lab_check": "This model passed its lab check on elemental metals' films. With diffuse faces the main method differed from 16 measured rises in resistivity of thin single-crystal films, of 6 elemental metals and nearly all from one laboratory, by 39% on average (12 too low), where our limit for passing is 50%, and gave about half of the one magnet's. It differed from 12 less certain values by a factor of 1.5 on average. An earlier study of this model missed a stricter limit on more films. Lines are unchecked. No compound has a firm check.", "conventional_cell_by_method": {"r²SCAN": {"a_A": 6.1594}, "PBEsol": {"a_A": 6.1273}, "RPBE": {"a_A": 6.2758}}, "primitive_cell_in_r²SCAN": {"vectors_A": [[0.0, 3.0797, 3.0797], [3.0797, 0.0, 3.0797], [3.0797, 3.0797, 0.0]], "fractional_sites": [["Sc", 0.5, 0.5, 0.5], ["Al", 0.0, 0.0, 0.0], ["Cu", 0.75, 0.75, 0.75], ["Cu", 0.25, 0.25, 0.25]]}, "largest_difference_from_a_fuller_solution_on_the_Cartesian_axes_at_5_to_20_nm_percent": {"r²SCAN": 0.4, "PBEsol": 0.6, "RPBE": 0.5}, "widths_nm": [2, 3, 4, 5, 7, 10, 15, 20, 30, 50], "mean_resistivity_uohm_cm": {"r²SCAN": {"bulk": 13.3, "film": [43.2, 34.1, 29.3, 26.3, 22.7, 19.8, 17.6, 16.4, 15.3, 14.4], "line": [77.2, 56.2, 45.6, 39.2, 31.7, 26.1, 21.6, 19.4, 17.2, 15.6]}, "PBEsol": {"bulk": 13.7, "film": [43.0, 34.1, 29.4, 26.4, 22.8, 20.1, 17.9, 16.7, 15.6, 14.8], "line": [76.1, 55.6, 45.2, 38.9, 31.7, 26.1, 21.8, 19.7, 17.5, 15.9]}, "RPBE": {"bulk": 14.9, "film": [45.2, 35.9, 31.0, 27.9, 24.3, 21.4, 19.1, 18.0, 16.8, 16.0], "line": [79.2, 58.1, 47.3, 40.8, 33.3, 27.6, 23.2, 21.0, 18.8, 17.1]}}, "least_and_most_of_the_orientations_tried_in_r²SCAN_uohm_cm": {"film": {"5 nm": [19.6, 30.2], "10 nm": [16.6, 21.8], "20 nm": [15.0, 17.5]}, "line": {"5 nm": [26.6, 42.9], "10 nm": [20.1, 27.7], "20 nm": [16.7, 20.1]}}, "by_top_face_in_r²SCAN_uohm_cm": {"(001), with the current along [110]": {"film": {"5 nm": 20.9, "10 nm": 17.2, "20 nm": 15.2}, "line": {"5 nm": 42.3, "10 nm": 27.2, "20 nm": 19.8}}, "(001), with the current at right angles to [110]": {"film": {"5 nm": 20.9, "10 nm": 17.2, "20 nm": 15.2}, "line": {"5 nm": 42.3, "10 nm": 27.2, "20 nm": 19.8}}, "(110), with the current along [1-10]": {"film": {"5 nm": 29.1, "10 nm": 21.7, "20 nm": 17.5}, "line": {"5 nm": 42.3, "10 nm": 27.2, "20 nm": 19.8}}, "(110), with the current at right angles to [1-10]": {"film": {"5 nm": 19.6, "10 nm": 16.6, "20 nm": 15.0}, "line": {"5 nm": 26.6, "10 nm": 20.1, "20 nm": 16.7}}, "(111), with the current along [10-1]": {"film": {"5 nm": 30.1, "10 nm": 21.7, "20 nm": 17.2}, "line": {"5 nm": 42.9, "10 nm": 27.7, "20 nm": 20.1}}, "(111), with the current at right angles to [10-1]": {"film": {"5 nm": 30.1, "10 nm": 21.7, "20 nm": 17.2}, "line": {"5 nm": 39.4, "10 nm": 26.3, "20 nm": 19.5}}}, "mean_resistivity_of_a_10_nm_line": {"range_across_methods_as_percent_of_their_mean": 5.8, "over_copper's_in_the_same_functional": {"r²SCAN": 3.21, "PBEsol": 3.26, "RPBE": 3.18}}, "mean_resistivity_of_a_5_nm_line": {"range_across_methods_as_percent_of_their_mean": 4.8, "over_copper's_in_the_same_functional": {"r²SCAN": 2.7, "PBEsol": 2.71, "RPBE": 2.65}}, "run_times": ["r²SCAN relaxation of the crystal, with a search for lower electronic states, in the DFT code (4 atoms): 38 s on 32 vCPUs (AMD EPYC).", "PBEsol relaxation of the crystal, with a search for lower electronic states, in the DFT code (4 atoms): 17 s on 32 vCPUs (Intel Xeon).", "RPBE relaxation of the crystal, with a search for lower electronic states, in the DFT code (4 atoms): 31 s on 32 vCPUs (Intel Xeon).", "r²SCAN phonons and phonon-limited resistivity, in the DFT code (4 atoms): 186 s on 32 vCPUs (AMD EPYC).", "PBEsol phonons and phonon-limited resistivity, in the DFT code (4 atoms): 167 s on 32 vCPUs (AMD EPYC).", "RPBE phonons and phonon-limited resistivity, in the DFT code (4 atoms): 266 s on 32 vCPUs (Intel Xeon)."]}